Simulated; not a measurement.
{"subject": "Diffusion of one Rh adatom at a B step (with a triangular microfacet) of Cu(111)", "series": ["Adatoms at a B step (with a triangular microfacet) of Cu(111), in which the adatom changes", "Rh adatoms at a B step (with a triangular microfacet) of metals' close-packed faces, in which the substrate's metal changes"], "substrate": "The cell has Cu₉₆ and one adatom, in 10.07 × 11.81 Å at 90°, and is 24.2 Å high. It was cut from the fcc crystal (a = 3.561 Å in r²SCAN+rVV10), with close-packed rows along x, and its lowest 48 atoms are held. The slab is the vicinal (3 3 2) face, whose straight steps have no kinks and lie only five or six rows apart. The clean slab was relaxed in each semilocal method, also from one random shake, which found nothing lower by over 0.02 eV. No other reconstruction was tried, whatever the real face does.", "method": {"r²SCAN+rVV10": "Plane-wave PAW in the DFT code, with a cutoff of 450 eV (the middle of a smooth one), 3 × 3 k-points centred on Γ, Gaussian smearing of 0.15 eV extrapolated to zero, and a dipole correction. Spin is collinear, with a free moment. Each site and saddle is converged to 0.03 eV/Å on DFT's own forces, and each saddle's DFT curvature along its path is negative or nearly zero, unless a doubt says otherwise. Forces had an SCF tolerance of 1e-6 eV an atom, which is looser than the default. Each energy had the default, and the program's search for lower electronic states.", "PBEsol": "Converged in the same way at its own lattice constant (+0.1%), with a cutoff of 420 eV. Its points began at r²SCAN+rVV10's, and it had no search of its own for other sites or paths.", "RPBE": "Converged in the same way at its own lattice constant (+3.2%), with a cutoff of 420 eV. Its points began at r²SCAN+rVV10's, and it had no search of its own for other sites or paths.", "search": "The learned potential PET-MAD-S v1.6.0, corrected to this case's 43 r²SCAN+rVV10 points, proposed the structures. From 17 unlike places it found 7 sites and traced 6 paths between sites, and 1 exchange with one surface atom, of which DFT followed the lowest if it came within about 0.6 eV of the hops. Every energy here is DFT's, but which sites a saddle joins, and the stability of each point in other directions, rest on that corrected potential.", "left_out": "The energies have no zero-point or thermal part, and no spin–orbit coupling. The cell is neutral, and the surface has no defects but those named."}, "known_errors": ["Against 5 measured barriers along steps, r²SCAN+rVV10's median error is 35% (0.27 eV), and against 10 measured Ehrlich–Schwoebel barriers it is 0.15 eV (120% of their mean size), with 0.68 eV the worst. PBEsol's are 39% and 136%, and RPBE's 30% and 98%. Always guessing the median measured value would err by 18% and 0.05 eV (44%), so both miss our marks. It was noticed afterwards that one measured descent probably counts from a trap at the step's brink. Counted so, r²SCAN+rVV10's median error falls to 0.10 eV (85%), which still misses. Real steps have kinks, at which descent can be easier. On flat faces, mostly of metals, r²SCAN+rVV10's barriers have a median error of 26% against 87 measurements, which misses our mark of 20%.", "Against 26 measured adsorption energies of metal atoms, nearly all on metals, r²SCAN+rVV10's median error is 26% (0.53 eV; always guessing the measured median gives 15%), and it binds too strongly in 21. That misses our mark of 10%.", "A harder search from other starts, begun on another potential, was made for 7 random cases of this sort (1 slower one had not ended, and may do worse). It changed none of 27 barriers by over 0.03 eV, and 1 more had a value in only one of the searches. Rearranged structures are only met by chance, and it met one over 0.1 eV below the usual search's lowest in none of those cases.", "In 4 random cases at steps, one more layer with a finer k-mesh and more vacuum changed barriers by a mean of 0.02 eV (4% of their mean size) and at most 0.05 eV, and adsorption energies by a mean of 0.01 eV (1% or less of their mean size) and at most 0.01 eV. It changed one case's Ehrlich–Schwoebel barriers by more, from +0.09 to -0.06 eV by a hop, and from -0.07 to -0.16 by exchange. Wider terraces weren't tried. "], "meanings": "An adsorption energy is from the clean slab and the free atom, and is negative where the atom binds. The terrace's hop runs along the step, between the first and second rows behind the edge's own. A barrier for descending counts from the lowest site at the brink, or from the terrace's if the brink has none. An Ehrlich–Schwoebel barrier is the descent's saddle less that of the terrace's hop. In an exchange the adatom takes the place of an atom of the edge, and pushes it out to the step's foot. Exchange on the terrace and along the foot isn't covered, though on some (100) faces it is the terrace's easier move.", "doubts": ["Some of these results are doubtful; see the notes after them."], "energies_eV": {"barrier for hopping on the terrace": {"r²SCAN+rVV10": 0.04, "PBEsol": 0.071, "RPBE": 0.062}, "barrier for hopping along the step's foot": {"r²SCAN+rVV10": 0.431, "PBEsol": 0.441, "RPBE": 0.379}, "barrier for descending by a hop": {"r²SCAN+rVV10": 0.81, "PBEsol": 1.038, "RPBE": 0.821}, "Ehrlich–Schwoebel barrier, by a hop": {"r²SCAN+rVV10": 0.711, "PBEsol": 0.9, "RPBE": 0.684}, "barrier for descending by exchange": {"r²SCAN+rVV10": 0.011, "PBEsol": 0.013, "RPBE": 0.015}, "Ehrlich–Schwoebel barrier, by exchange": {"r²SCAN+rVV10": -0.088, "PBEsol": -0.126, "RPBE": -0.121}, "energy at the step's foot, from the terrace": {"r²SCAN+rVV10": -1.105, "PBEsol": -1.114, "RPBE": -0.88}, "adsorption energy at the step's foot": {"r²SCAN+rVV10": -4.616, "PBEsol": -5.387, "RPBE": -3.937}, "adsorption energy in the rearranged structure": {"r²SCAN+rVV10": -5.135}}, "agreement_between_methods": ["The barrier for hopping along the step's foot spans 0.062 eV among these 3 methods, or 15% of their mean size.", "The adsorption energy at the step's foot spans 1.450 eV among these 3 methods, or 31% of their mean size.", "Of descent by a hop and descent by exchange, descent by exchange is lower in r²SCAN+rVV10, PBEsol and RPBE.", "They agree on the sign of each energy that more than one of them gives."], "rates_per_second": {"about": "At 25, 100, 250 and 400 °C, for crossing one copy of that saddle from the site that its barrier counts from, by transition-state theory with no tunnelling or recrossing. Every method takes r²SCAN+rVV10's prefactors, which treat the adatom alone, on a held slab, as a quantum harmonic oscillator. The prefactors haven't been checked against measurements, and an error of 0.1 eV in a barrier changes a rate 49-fold at 25 °C and 5.6-fold at 400 °C.", "hopping on the terrace": {"prefactor": "2.1e12, 2.1e12, 2.1e12, 2.1e12 (from vibrations of 1.6, 3.4 and 5.4 THz at the site, and 3.0 and 4.5 THz across the saddle)", "note": "The barrier is under 3 kT from 25 °C in r²SCAN+rVV10, PBEsol and RPBE. The motion is then no longer by separate hops, and the rate is only a scale.", "r²SCAN+rVV10": "4.5e11, 6.1e11, 8.7e11, 1.1e12", "PBEsol": "1.4e11, 2.3e11, 4.4e11, 6.2e11", "RPBE": "1.9e11, 3.1e11, 5.4e11, 7.3e11", "fastest_over_slowest": "3.3, 2.6, 2, 1.7"}, "hopping along the step's foot": {"prefactor": "2.2e12, 2.2e12, 2.3e12, 2.3e12 (from vibrations of 2.7, 4.1 and 5.0 THz at the site, and 4.9 and 5.1 THz across the saddle)", "r²SCAN+rVV10": "1.2e5, 3.4e6, 1.6e8, 1.3e9", "PBEsol": "7.9e4, 2.5e6, 1.3e8, 1.1e9", "RPBE": "8.8e5, 1.7e7, 5.0e8, 3.3e9", "fastest_over_slowest": "11, 6.9, 4, 2.9"}, "descending by a hop": {"prefactor": "2.3e12, 2.3e12, 2.3e12, 2.3e12 (from vibrations of 1.8, 3.7 and 5.3 THz at the site, and 3.3 and 4.7 THz across the saddle)", "r²SCAN+rVV10": "4.7e-2, 2.7e1, 3.6e4, 2.0e6", "PBEsol": "6.6e-6, 2.2e-2, 2.3e2, 3.9e4", "RPBE": "3.1e-2, 1.9e1, 2.8e4, 1.6e6", "fastest_over_slowest": "7.1e3, 1.2e3, 1.6e2, 51"}, "descending by exchange": {"prefactor": "2.1e12, 2.1e12, 2.1e12, 2.1e12 (assumed to be that for hopping on the terrace, so these rates may be tenfold off or more)", "note": "The barrier is under 3 kT from 25 °C in r²SCAN+rVV10, PBEsol and RPBE. The motion is then no longer by separate hops, and the rate is only a scale.", "r²SCAN+rVV10": "1.4e12, 1.5e12, 1.7e12, 1.8e12", "PBEsol": "1.3e12, 1.4e12, 1.6e12, 1.7e12", "RPBE": "1.2e12, 1.3e12, 1.5e12, 1.6e12", "fastest_over_slowest": "1.2, 1.1, 1.1, 1.1"}}, "sites_and_saddles_in_r²SCAN+rVV10": {"terrace site": {"nearest_neighbours_A": "2 Cu at 2.34, 1 Cu at 2.53, 1 Cu at 2.79", "distance_beyond_the_edge's_row_A": -4.51, "height_over_the_edge's_row_A": 1.86, "most_displaced_atom_of_the_slab": "Cu, by 0.19 Å", "adatom's_Bader_charge_e": -0.21, "adatom's_Hirshfeld_moment_muB": 0.61, "cell's_moment_muB": 0.6, "change_in_the_work_function_eV": -0.22, "atoms_around_the_adatom_A": "Rh 0.00 0.00 0.00; Cu 1.39 0.55 -1.80; Cu -1.39 0.55 -1.80; Cu 0.00 -1.58 -1.98; Cu 0.00 2.52 -1.21; Cu 2.52 -1.62 -2.06; Cu -2.52 -1.62 -2.06; Cu 2.54 2.66 -1.33; Cu -2.54 2.66 -1.33; Cu 0.00 1.60 -3.59"}, "saddle on the terrace": {"energy_over_the_terrace_site_eV": 0.04, "nearest_neighbours_A": "2 Cu at 2.37, 1 Cu at 2.49", "distance_beyond_the_edge's_row_A": -3.4, "height_over_the_edge's_row_A": 1.91, "most_displaced_atom_of_the_slab": "Cu, by 0.14 Å", "adatom's_Bader_charge_e": -0.15, "adatom's_Hirshfeld_moment_muB": 1.07, "cell's_moment_muB": 1.18, "change_in_the_work_function_eV": -0.26, "adatom's_rough_share_of_the_motion_along_the_path": 0.76, "atoms_around_the_adatom_A": "Rh 0.00 0.00 0.00; Cu 0.32 1.69 -1.63; Cu -1.06 -0.63 -2.03; Cu 1.52 -0.56 -1.89; Cu -2.18 1.52 -1.49; Cu 0.26 -2.70 -2.29; Cu 2.80 1.57 -1.55; Cu 0.27 0.52 -3.84; Cu -0.99 3.71 -1.28; Cu -3.53 -0.57 -1.96"}, "site at the brink": {"energy_over_the_terrace_site_eV": -0.059, "nearest_neighbours_A": "2 Cu at 2.34, 1 Cu at 2.59, 1 Cu at 2.62", "distance_beyond_the_edge's_row_A": -0.97, "height_over_the_edge's_row_A": 1.77, "most_displaced_atom_of_the_slab": "Cu, by 0.32 Å", "adatom's_Bader_charge_e": -0.24, "adatom's_Hirshfeld_moment_muB": 0.73, "cell's_moment_muB": 0.84, "change_in_the_work_function_eV": -0.2, "atoms_around_the_adatom_A": "Rh 0.00 0.00 0.00; Cu 0.76 -0.98 -1.99; Cu -0.68 1.56 -1.61; Cu -1.74 -0.79 -1.75; Cu 1.81 1.18 -1.47; Cu -3.11 1.29 -1.56; Cu -0.56 -3.00 -2.24; Cu -0.56 0.29 -3.75; Cu 3.22 -0.87 -1.87"}, "saddle of the descent by a hop": {"energy_over_the_terrace_site_eV": 0.751, "nearest_neighbours_A": "2 Cu at 2.35", "distance_beyond_the_edge's_row_A": 0.96, "height_over_the_edge's_row_A": 1.66, "most_displaced_atom_of_the_slab": "Cu, by 0.10 Å", "adatom's_Bader_charge_e": -0.06, "adatom's_Hirshfeld_moment_muB": 1.43, "cell's_moment_muB": 1.56, "change_in_the_work_function_eV": -0.25, "adatom's_rough_share_of_the_motion_along_the_path": 0.96, "atoms_around_the_adatom_A": "Rh 0.00 0.00 0.00; Cu -1.36 -0.66 -1.80; Cu 1.36 -0.66 -1.80; Cu 0.00 -2.73 -2.07; Cu 0.00 0.53 -3.52; Cu 3.80 -0.65 -1.80; Cu -3.80 -0.65 -1.80"}, "saddle of the descent by exchange": {"energy_over_the_terrace_site_eV": -0.048, "nearest_neighbours_A": "1 Cu at 2.34, 1 Cu at 2.36, 1 Cu at 2.52, 1 Cu at 2.62", "distance_beyond_the_edge's_row_A": -0.87, "height_over_the_edge's_row_A": 1.68, "most_displaced_atom_of_the_slab": "Cu, by 0.56 Å", "adatom's_Bader_charge_e": -0.26, "adatom's_Hirshfeld_moment_muB": 0.65, "cell's_moment_muB": 0.76, "change_in_the_work_function_eV": -0.19, "adatom's_rough_share_of_the_motion_along_the_path": 0.27, "atoms_around_the_adatom_A": "Rh 0.00 0.00 0.00; Cu -0.53 1.70 -1.51; Cu 0.90 -1.10 -1.88; Cu -1.61 -0.91 -1.71; Cu 1.92 1.08 -1.42; Cu -2.93 1.18 -1.49; Cu -0.41 0.20 -3.64; Cu -0.42 -3.12 -2.18; Cu 3.36 -0.97 -1.80; Cu 0.86 2.35 -3.32"}, "site at the step's foot": {"energy_over_the_terrace_site_eV": -1.105, "nearest_neighbours_A": "1 Cu at 2.44, 2 Cu at 2.48, 2 Cu at 2.49", "distance_beyond_the_edge's_row_A": 2.17, "height_over_the_edge's_row_A": -0.0, "most_displaced_atom_of_the_slab": "Cu, by 0.12 Å", "adatom's_Bader_charge_e": -0.3, "adatom's_Hirshfeld_moment_muB": 0.0, "change_in_the_work_function_eV": -0.04, "atoms_around_the_adatom_A": "Rh 0.00 0.00 0.00; Cu 0.00 -0.99 -2.23; Cu -1.28 1.18 -1.76; Cu 1.28 1.18 -1.76; Cu -1.26 -2.12 -0.34; Cu 1.26 -2.12 -0.34; Cu 2.51 -0.94 -2.10; Cu -2.51 -0.94 -2.10; Cu 0.00 3.29 -1.39"}, "saddle along the step's foot": {"energy_over_the_terrace_site_eV": -0.675, "nearest_neighbours_A": "2 Cu at 2.34, 2 Cu at 2.57", "distance_beyond_the_edge's_row_A": 2.12, "height_over_the_edge's_row_A": -0.01, "most_displaced_atom_of_the_slab": "Cu, by 0.24 Å", "adatom's_Bader_charge_e": -0.27, "adatom's_Hirshfeld_moment_muB": 0.0, "change_in_the_work_function_eV": -0.04, "adatom's_rough_share_of_the_motion_along_the_path": 0.83, "atoms_around_the_adatom_A": "Rh 0.00 0.00 0.00; Cu 0.00 -2.32 -0.30; Cu 0.00 1.34 -1.92; Cu 1.23 -0.89 -2.07; Cu -1.23 -0.89 -2.07; Cu 2.46 -2.04 -0.30; Cu -2.46 -2.04 -0.31; Cu 2.49 1.20 -1.67; Cu -2.49 1.20 -1.67; Cu 1.27 3.37 -1.39; Cu -1.28 3.37 -1.39; Cu 0.00 -3.12 -2.55; Cu 0.00 0.12 -4.05"}, "rearranged structure": {"energy_over_the_terrace_site_eV": -1.625, "nearest_neighbours_A": "1 Cu at 2.50, 1 Cu at 2.51, 1 Cu at 2.52, 2 Cu at 2.53, 2 Cu at 2.54, 1 Cu at 2.55", "distance_beyond_the_edge's_row_A": 0.07, "height_over_the_edge's_row_A": 0.07, "most_displaced_atom_of_the_slab": "Cu, by 2.57 Å, with its neighbours 1 Cu at 2.39, 1 Cu at 2.41, 1 Cu at 2.45, 1 Cu at 2.48, 1 Rh at 2.52 Å", "adatom's_Bader_charge_e": -0.38, "adatom's_Hirshfeld_moment_muB": 0.0, "change_in_the_work_function_eV": -0.01, "atoms_around_the_adatom_A": "Rh 0.00 0.00 0.00; Cu 0.00 -1.06 -2.27; Cu 1.27 1.15 -1.84; Cu -1.33 2.12 0.26; Cu -1.26 -2.16 -0.36; Cu 2.53 -0.05 -0.05; Cu -2.54 -0.03 -0.02; Cu 1.26 -2.18 -0.35; Cu -1.27 1.11 -1.91; Cu 2.51 -1.05 -2.25; Cu -2.52 -1.05 -2.25; Cu 0.00 3.27 -1.45"}}, "clean_surface": {"work_function_eV": {"r²SCAN+rVV10": 4.74, "PBEsol": 4.77, "RPBE": 4.43}}, "free_atom": {"moment_muB": {"r²SCAN+rVV10": 3.0, "PBEsol": 3.0, "RPBE": 3.0}}, "notes_on_the_results": {"doubts": ["The search met a structure in which the atom has gone beneath the surface, or displaced or reacted with its atoms, and which is 0.52 eV lower in r²SCAN+rVV10. So any barriers are those of a metastable adatom. In r²SCAN+rVV10 that structure is the exchange's end."]}, "run_times": ["r²SCAN+rVV10 relaxation of a bulk metal in the DFT code (1 atoms): 8 s on 8 vCPUs (AMD EPYC).", "r²SCAN+rVV10 relaxation of a clean slab (96 atoms): 491 s on 16 vCPUs (AMD EPYC).", "search for sites and paths on the learned potential PET-MAD-S v1.6.0 (97 atoms): 464 s on 8 vCPUs (Intel Xeon).", "r²SCAN+rVV10 single points that steer the search in the DFT code, 9 runs (97 atoms): 330 to 733 s each on 16 vCPUs (AMD EPYC, Intel Xeon, Intel Xeon 6975P-C, Intel Xeon Platinum 8488C).", "search for sites and paths on the learned potential PET-MAD-S v1.6.0, corrected to the DFT points so far, 5 runs (97 atoms): 402 to 801 s each on 8 vCPUs (AMD EPYC).", "r²SCAN+rVV10 points that settle a minimum, and its search for lower states, in the DFT code, 6 runs (97 atoms): 869 to 2,004 s each on 16 vCPUs (AMD EPYC, AMD EPYC 9755, Intel Xeon).", "r²SCAN+rVV10 points that settle a saddle, and its search for lower states, in the DFT code, 5 runs (97 atoms): 1,392 to 3,459 s each on 16 vCPUs (AMD EPYC, Intel Xeon, Intel Xeon 6975P-C).", "r²SCAN+rVV10 single point of a clean slab, with the search for lower states, in the DFT code (96 atoms): 538 s on 16 vCPUs (AMD EPYC).", "r²SCAN+rVV10 states of a free atom in the DFT code (1 atoms): 35 s on 8 vCPUs (AMD EPYC).", "r²SCAN+rVV10 single points for the adatom's vibrations in the DFT code, 6 runs (97 atoms): 282 to 2,991 s each on 16 vCPUs (AMD EPYC, Intel Xeon, Intel Xeon 6975P-C).", "PBEsol relaxation of a bulk metal in the DFT code (1 atoms): 7 s on 8 vCPUs (AMD EPYC).", "PBEsol relaxation of a clean slab, 2 runs (96 atoms): 31 to 380 s each on 16 vCPUs (AMD EPYC).", "PBEsol single point of a clean slab, with the search for lower states, in the DFT code (96 atoms): 314 s on 16 vCPUs (AMD EPYC).", "PBEsol states of a free atom in the DFT code (1 atoms): 15 s on 8 vCPUs (AMD EPYC).", "PBEsol points that settle a minimum, and its search for lower states, in the DFT code, 3 runs (97 atoms): 604 to 934 s each on 16 vCPUs (AMD EPYC, Intel Xeon).", "PBEsol points that settle a saddle, and its search for lower states, in the DFT code, 4 runs (97 atoms): 756 to 2,500 s each on 16 vCPUs (AMD EPYC, Intel Xeon, Intel Xeon Platinum 8259CL).", "RPBE relaxation of a bulk metal in the DFT code (1 atoms): 6 s on 8 vCPUs (AMD EPYC).", "RPBE relaxation of a clean slab, 2 runs (96 atoms): 41 to 372 s each on 16 vCPUs (AMD EPYC).", "RPBE single point of a clean slab, with the search for lower states, in the DFT code (96 atoms): 398 s on 16 vCPUs (AMD EPYC).", "RPBE states of a free atom in the DFT code (1 atoms): 13 s on 8 vCPUs (AMD EPYC).", "RPBE points that settle a minimum, and its search for lower states, in the DFT code, 3 runs (97 atoms): 727 to 1,203 s each on 16 vCPUs (AMD EPYC, Intel Xeon, Intel Xeon 6975P-C).", "RPBE points that settle a saddle, and its search for lower states, in the DFT code, 4 runs (97 atoms): 888 to 2,182 s each on 16 vCPUs (AMD EPYC, AMD EPYC 9755, Intel Xeon, Intel Xeon 6975P-C)."]}